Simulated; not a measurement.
{"formula": "C13H13Br3O3", "space_group": "P-1", "property": "spin–orbit splittings at the band edges", "method": {"name": "r²SCAN with spin–orbit coupling", "program": "dft", "known_error": "In our tests on 11 semiconductors with no atom heavier than tellurium, r²SCAN's split-off energies were typically 5% under the measured ones (in Carrier and Wei, arXiv:cond-mat/0403409), while its gaps are usually too narrow, and its spin splittings have had only one test against measurement (Sakano et al., arXiv:1205.3005)."}, "notes": ["The bands, and so the gap, were made self-consistent with spin–orbit coupling, with no atom moved.", "The crystal has an inversion, which with time reversal keeps every level twofold, so no band's spins are split.", "Coordinates of k are in the reciprocal axes of the conventional cell.", "The remaining notes are on the crystal's structure and ground state.", "In a crystal of molecules, the gap in r²SCAN+rVV10 was typically 35 to 45% narrower than by G₀W₀ in our tests."], "values": {"r²SCAN_gap_without_the_coupling_eV": 3.22, "r²SCAN_gap_with_the_coupling_eV": 3.22, "valence_top_at": "zone-boundary point k = (−0.5, 0.5, 0.5)", "conduction_bottom_at": "zone-boundary point k = (−0.5, 0.5, 0.5)", "valence_spin_splitting_meV": 0, "valence_spin_splitting_coefficient_α_eV_Å": 0, "conduction_spin_splitting_meV": 0, "conduction_spin_splitting_coefficient_α_eV_Å": 0}, "structure": {"cell": {"a": 6.622, "b": 9.395, "c": 12.315, "alpha": 98.76, "beta": 104.48, "gamma": 105.93}, "sites": [["C", "2i", 0.0197, 0.1978, 0.2184], ["C", "2i", 0.0297, 0.5958, 0.3203], ["C", "2i", 0.064, 0.3038, 0.336], ["C", "2i", 0.0465, 0.5966, 0.2142], ["C", "2i", 0.1083, 0.2999, 0.1442], ["C", "2i", 0.1723, 0.2253, 0.0461], ["C", "2i", 0.2459, 0.5954, 0.3964], ["C", "2i", 0.2286, 0.1647, 0.6122], ["C", "2i", 0.2682, 0.4372, 0.3535], ["C", "2i", 0.2743, 0.5952, 0.2179], ["C", "2i", 0.2942, 0.4377, 0.2313], ["C", "2i", 0.3546, 0.0599, 0.5846], ["C", "2i", 0.4082, 0.6938, 0.3433], ["H", "2i", 0.0289, 0.6607, 0.8931], ["H", "2i", 0.0803, 0.4093, 0.8628], ["H", "2i", 0.0322, 0.1322, -0.0143], ["H", "2i", 0.1148, 0.4114, 0.6523], ["H", "2i", 0.0737, 0.1457, 0.5461], ["H", "2i", 0.2017, 0.1649, 0.6963], ["H", "2i", 0.2293, 0.3091, -0.0012], ["H", "2i", 0.2784, 0.6319, 0.4891], ["H", "2i", 0.3061, 0.1811, 0.0783], ["H", "2i", 0.32, 0.9584, 0.6186], ["H", "2i", 0.3306, 0.0281, 0.4921], ["H", "2i", 0.4088, 0.4206, 0.4123], ["H", "2i", 0.4568, 0.4344, 0.2294], ["O", "2i", 0.0467, 0.7153, 0.6002], ["O", "2i", 0.3775, 0.3105, 0.6148], ["O", "2i", 0.4201, 0.8466, 0.3559], ["Br", "2i", 0.1966, 0.0642, 0.2616], ["Br", "2i", 0.288, 0.9243, 0.8518], ["Br", "2i", 0.3782, 0.6649, 0.0948]], "relaxed_in": "r²SCAN+rVV10", "starting_structure": "a measured one from the Crystallography Open Database"}, "ground_state": {"method": "r²SCAN+rVV10", "program": "dft", "energy_above_hull_meV_per_atom": 275, "magnetic_order": "none"}, "notes_on_the_results": {"notes": ["Without the coupling, neither edge is a threefold level that lies clear of the other bands, so no split-off energy is given."]}, "run_times": {"this_property": ["r²SCAN single point, 2 runs (64 atoms): 7 s (18 k-points) and 20 s (72 k-points) on 16 vCPUs (AMD EPYC).", "r²SCAN single point with band energies, 2 runs (64 atoms, 18 k-points): 21 s (bands at 46 k-points) and 28 s (bands at 76 k-points) on 16 vCPUs (AMD EPYC).", "r²SCAN+SOC single point with band energies (64 atoms, 18 k-points, with a search for the band edges over many further k-points): 29 s on 16 vCPUs (AMD EPYC).", "Together these used 28 vCPU-minutes."]}}